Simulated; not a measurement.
{"formula": "AgGa5Sn", "space_group": "P4/mmm", "property": "relaxed structure and formation energy", "method": {"name": "r²SCAN", "program": "dft", "known_error": "On alloys and other crystals with few anions or none in our tests, it missed measured formation enthalpies by 0.05 eV per atom and volumes by 1.5% on average. Its competing phases and elements may have used any of our builds. Put on one zero, their energies agreed within 0.13 meV per atom in nine of ten, but about one magnetic run in fifty ended in another state."}, "notes": ["A learned potential took the relaxation's first steps, and DFT finished it. No distortion of lower symmetry was looked for, except any that an order of spins or orbitals brings, so the crystal may be unstable against one.", "The values with spin–orbit coupling rest on a further run, with no atom moved. All the others leave it out.", "The hull is built from a list of measured and predicted phases of these elements, in the same method. Most of those were relaxed by a learned potential and then loosely by DFT, which in a few left the potential's cell as it was.", "In our tests the cohesive energies of 22 transition metals missed by 0.4 eV per atom on average, and a compound carries its elements' errors in proportion.", "The states at the Fermi level are averaged over about 0.1 eV.", "A label such as Ga1 counts that element's sites, in the structure's order.", "The formation energy is relative to fcc Ag, α-Ga and grey Sn.", "Our list of phases has no other structure of this formula, so none was compared.", "r²SCAN puts grey tin, the reference for Sn, about 0.1 eV per atom too far below white tin, the metal (against the real difference in Mehl et al., arXiv:2010.07168). So a metal's formation energy can be about 0.1 eV too high for each Sn atom, as our fit to measured intermetallics also finds, with a wide scatter. That changes its energy above the hull only where elemental Sn is a competing phase."], "structure": {"cell": {"a": 4.114, "c": 8.257}, "sites": [["Ag", "1a", 0, 0, 0], ["Ga", "1c", 0.5, 0.5, 0], ["Ga", "4i", 0, 0.5, 0.2442], ["Sn", "1d", 0.5, 0.5, 0.5]], "relaxed_in": "r²SCAN", "before_relaxation": {"source": "a calculated one from the Alexandria database", "space_group": "P4/mmm", "cell": {"a": 4.16, "c": 8.473}, "sites": [["Ag", "1a", 0, 0, 0], ["Ga", "1c", 0.5, 0.5, 0], ["Ga", "4i", 0, 0.5, 0.2445], ["Sn", "1d", 0.5, 0.5, 0.5]]}}, "values": {"formation_energy_eV_per_atom": 0.144, "energy_above_hull_meV_per_atom": 147, "cohesive_energy_eV_per_atom": 2.76, "band_gap_eV": 0.0, "states_at_fermi_level_per_eV_per_atom": 0.42, "unenhanced_sommerfeld_coefficient_mJ_per_K2_per_mol_of_atoms": 0.99, "density_g_per_cm3": 6.84, "volume_Å3_per_atom": 19.96, "magnetic_order": "none", "formation_energy_with_spin_orbit_eV_per_atom": 0.145, "band_gap_with_spin_orbit_eV": 0.0, "states_at_fermi_level_with_spin_orbit_per_eV_per_atom": 0.42, "dimensions_of_bonding": 3, "is_polar": false, "nearest_neighbours_Å": {"Ag–Ga": 2.88, "Ga–Ga": 2.88, "Ga–Sn": 2.95}, "neighbours": {"Ag": "12 Ga (8 at 2.88 and 4 at 2.91 Å) [cuboctahedron]", "Ga1": "8 Ga at 2.88 Å and 4 Ag at 2.91 Å [cuboctahedron]", "Ga2": "2 Ag at 2.88 Å, 6 Ga (2 at 2.88 and 4 at 2.91 Å) and 2 Sn at 2.95 Å", "Sn": "8 Ga at 2.95 Å"}, "lowest_mixture_of_other_formulas": [{"formula": "Ga", "share_of_atoms": 0.667}, {"formula": "Ag3Ga", "space_group": "R3", "share_of_atoms": 0.191, "formation_energy_eV_per_atom": -0.014, "structure_is_by_analogy": true}, {"formula": "Sn", "share_of_atoms": 0.143}], "energy_above_that_mixture_meV_per_atom": 147}, "notes_on_the_results": {"notes": ["No moments survive from a start with parallel spins."]}, "run_times": {"relaxation_and_ground_state": ["The learned potential PET-MAD, first guess at the structure, which DFT may not use (7 atoms): 14 s on 4 vCPUs (Intel Xeon).", "r²SCAN single point, 4 runs (7 atoms): from 4 s (216 k-points, light settings) to 8 s (600 k-points) on 4 vCPUs (AMD EPYC), summing to 23 s.", "r²SCAN relaxation (7 atoms, 294 k-points, 9 steps): 15 s on 4 vCPUs (AMD EPYC).", "r²SCAN relaxation (7 atoms, 600 k-points, 6 steps): 10 s on 16 vCPUs (AMD EPYC).", "r²SCAN single point with band energies (7 atoms, 300 k-points, bands at 160 k-points): 8 s on 4 vCPUs (AMD EPYC).", "r²SCAN single point with density of states (7 atoms, 128 k-points, 1,024-point k-mesh for the density of states): 13 s on 4 vCPUs (Intel Xeon).", "r²SCAN+SOC single point with density of states (7 atoms, 128 k-points, 1,024-point k-mesh for the density of states): 18 s on 16 vCPUs (AMD EPYC).", "Together these used 12 vCPU-minutes."]}}